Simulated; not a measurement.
{"formula": "FeCo3Ga2", "space_group": "P4/mmm", "property": "surface energy and work function", "of": {"face": "(1 0 0)", "termination": "half a plane of FeGa2, with 3 Co at 1.44 Å beneath it as cut"}, "method": {"name": "r²SCAN on a slab", "program": "dft", "known_error": "In our r²SCAN tests on four faces of Fe and Ni, work functions were 0.25 to 1.0 eV too low, and Fe's mean surface energy matched measurement; other magnets' are untested."}, "notes": ["The slab was started in the crystal's magnetic order, and no other was tried at the face.", "The surface stress is rough: in our test on one face of a metal, it went from 0.8 to 1.9 N/m with the mesh and the thickness.", "The moments are sizes, for each element's outermost atoms, however deep those lie. Each is within a sphere whose radius is about 0.4 of its atom's shortest bond, so a change in that bond at the face changes the value by that alone.", "The cut leaves half of one plane on each side, and a face that ends in a whole plane can have very different values.", "The cut breaks 32.9 Co–Ga (2.48 to 2.49 Å), 20.6 Ga–Ga (2.84 to 2.87 Å), 16.5 Fe–Co (2.45 Å), 12.4 Co–Co (2.87 Å) and 8.2 Fe–Fe (2.87 Å) bonds per nm², for the two new faces together.", "The slab is bare and stoichiometric. A learned potential (PET-OMat) chose its cut and starting positions, from which r²SCAN relaxed it. A reconstruction may have been missed, and no other thickness was tried.", "The remaining notes are on the crystal's structure and ground state.", "r²SCAN puts the magnetic metals Cr, Fe and Co too low in energy beside many of their compounds, so one that has been made can seem unstable, most of all where that element is among its competing phases.", "r²SCAN can give a metal moments that are too large, or that the real one lacks, and can choose the wrong order."], "caution": "The crystal's structure or ground state is in some doubt; see the notes after the results.", "structure": {"cell": {"a": 2.873, "c": 8.456}, "sites": [["Fe", "1a", 0, 0, 0], ["Co", "1d", 0.5, 0.5, 0.5], ["Co", "2h", 0.5, 0.5, 0.1613], ["Ga", "2g", 0, 0, 0.3319]], "relaxed_in": "r²SCAN", "starting_structure": "a calculated one from the Alexandria database", "slab": {"atoms": 48, "thickness_A": 11.5, "surface_cell": {"a": 5.75, "b": 8.93, "gamma": 71.2}}}, "values": {"surface_energy_J_per_m2": 2.51, "work_function_eV": 4.27, "tensile_surface_stress_averaged_over_directions_N_per_m": 2.2, "outer_atoms_move_out_from_slab_middle_A": {"Fe": -0.12, "Ga": -0.15}, "moment_within_spheres_of_topmost_atoms_μB": {"Fe": 3.11, "Co": {"least": 1.02, "greatest": 1.79}}, "their_moment_within_spheres_in_the_crystal_μB": {"Fe": 3.07, "Co": {"least": 0.65, "greatest": 1.52}}}, "ground_state": {"method": "r²SCAN", "program": "dft", "energy_above_hull_meV_per_atom": 25, "magnetic_order": "ferrimagnetic"}, "notes_on_the_results": {"notes": ["Another cut of this face gives 2.43 J/m², as the mean of its two sides.", "The remaining notes are on the crystal's structure and ground state.", "Another structure of this formula, one built by analogy with a form of TiCo₃Ga₂, in space group P-3m1, lies 18 meV per atom below the crystal."]}, "run_times": {"this_property": ["The learned potential PET-OMat, first guess at the structure, which DFT may not use (6 atoms): 6 s on 4 vCPUs (AMD EPYC).", "The learned potential PET-OMat, screening and relaxations of candidate slabs, 3 runs (at most 96 atoms): from 22 s (1 face) to 2.0 min (14 faces) on 16 vCPUs, summing to 3.3 min.", "r²SCAN relaxation in a fixed cell, 6 runs (spin-polarised, cell with vacuum): from 13 s (12 atoms, 169 k-points, 5 steps) to 11 min (48 atoms, 49 k-points, 7 steps) on 16 vCPUs, summing to 14 min.", "r²SCAN single point, 12 runs (spin-polarised): from 17 s (6 atoms, 2,888 k-points) to 6.2 min (48 atoms, 100 k-points, cell with vacuum) on 16 vCPUs (Intel Xeon), summing to 21 min.", "Together these used 10 vCPU-hours.", "These runs were for 6 cuts of its faces together."]}}